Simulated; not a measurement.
{"formula": "MgMnP", "space_group": "P4/nmm", "property": "magnetic ground state among collinear orders", "method": {"name": "r²SCAN", "program": "dft", "known_error": "On metals of V to Ni other than oxides and halides in our tests, it told rightly whether a magnet has a net moment or is an antiferromagnet in 82 of 96, made strong magnets' net moments 14% too large on average, and gave moments to 13 of 22 that have no magnetic order. Its competing phases and elements may have used any of our builds. Put on one zero, their energies agreed within 0.13 meV per atom in nine of ten, but about one magnetic run in fifty ended in another state."}, "notes": ["The moments are spins alone, and a site's is that within a sphere whose radius is about 0.4 of its atom's shortest bond.", "Plain r²SCAN's moments in the antiferromagnetic metals that we tested were about right where the measured ones are large, but 1 to 2 μB too high where those are about 2 μB or less. Plain r²SCAN also gives moments, small or large, to many metals that have no magnetic order.", "r²SCAN's large moments on Mn made several metals' volumes over 5% too large in our tests."], "caution": "Some of these results are doubtful; see the notes after them.", "structure": {"origin_choice": 2, "cell": {"a": 3.839, "c": 6.283}, "sites": [["Mg", "2c", 0.25, 0.25, 0.3401], ["Mn", "2a", 0.75, 0.25, 0], ["P", "2c", 0.25, 0.25, 0.754]], "relaxed_in": "r²SCAN", "starting_structure": "a calculated one from the Alexandria database"}, "values": {"magnetic_order": "antiferromagnetic", "kind_of_order_is_decided_in_this_method": true, "net_moment_μB_per_formula_unit": 0.0, "site_moments_μB": {"Mn": [3.15, -3.15]}, "list_of_orders": [{"order": "the ground state's order (spins opposed in half of the Mn–Mn pairs at 2.71 Å, half at 3.83 Å and all at 6.29 Å)", "energy_meV_per_magnetic_atom": -59}, {"order": "spins opposed in half of the Mn–Mn pairs at 2.71 Å, half at 3.83 Å and none at 6.29 Å", "energy_meV_per_magnetic_atom": -51}, {"order": "spins opposed in none of the Mn–Mn pairs at 2.71 Å, none at 3.83 Å and all at 6.29 Å", "energy_meV_per_magnetic_atom": -21}, {"order": "parallel spins", "energy_meV_per_magnetic_atom": 0}, {"order": "spins opposed in all of the Mn–Mn pairs at 2.71 Å, none at 3.83 Å and none at 6.29 Å", "energy_meV_per_magnetic_atom": 51}]}, "ground_state": {"method": "r²SCAN", "program": "dft", "energy_above_hull_meV_per_atom": 67}, "notes_on_the_results": {"notes": ["By their coarse meshes of k-points, the list's energies can be several meV off.", "Spins are opposed in half of the Mn–Mn pairs at 2.71 Å and in half at 3.84 Å. The spins form (101) layers 1.6 Å apart, two up and two down.", "This is the lowest state found from 25 collinear starts. The list's distances and energies, per Mn, are from rougher runs with fewer k-points, on one structure close to the final one. With the two compared states relaxed and with the full k-points, this state lies 60 meV per Mn below parallel spins. The list leaves out further states, from +19.7 up.", "By our own fit to the orders' energies, the couplings compete. So a non-collinear order, which this search leaves out, may be lower.", "In its magnetic order, a distortion strains the crystal by up to 1.8% and shifts atoms by up to 0.05 Å, which is averaged out in the structure that is given."]}}